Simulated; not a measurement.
{"formula": "K2BiMoO4(PO4)", "space_group": "Ibca", "property": "orbital make-up of the electronic states", "method": {"name": "r²SCAN, with Löwdin's projections of the states", "program": "our DFT code", "known_error": "In our tests on 61 crystals, our DFT code and VASP agreed within 0.05 eV on a centre and 1 point on a share nine times in ten, but another choice of orbitals often changes a share by 10 to 60% of itself, and typically moves a centre by 0.1 eV, or by 0.3 for an early metal's d and 0.7 for a metal's p."}, "notes": ["Our DFT code projects the states on free atoms' orbitals, made orthogonal by Löwdin's method, and our own script averages over energy, so counts and shares are approximate.", "A shell's centre is the mean energy of the middle 80% of its filled states, over all its element's atoms, and its marks are the means around their 10% and 90% points. Its count includes its share of the bonds, so a formally empty shell has one too.", "What a shell has below the lowest energy that is counted, as in the 2s bands of N, O and F, is left out, so its count can be short.", "Energies are from the valence-band top, and states are counted down to −12 eV, or −17 for K 3p and Bi 6s. A shell may have gaps between its marks, so its centre is a mean and needn't be a level. Weight in a distant band can pull a mark far out, and the centre too.", "The shares of the highest filled and the lowest empty state are means over any states that are degenerate with them. Those within 0.3 eV can differ, since a flatter band nearby can outweigh that state.", "The rest of the states lies in shells that aren't named, such as most elements' outer s, or in no orbital, as between the atoms. Most metals' empty p shells aren't projected on, so their neighbours' counts and shares take in part of that weight.", "These states are calculated without spin–orbit coupling, which would split Bi 6p.", "The remaining notes are on the crystal's structure and ground state.", "With spin–orbit coupling a gap in r²SCAN is usually too narrow, so it needn't be nearer the real one than the gap without."], "caution": "The crystal's structure or ground state is in some doubt; see the notes after the results.", "structure": {"cell": {"a": 7.055, "b": 12.471, "c": 19.731}, "sites": [["K", "16f", 0.0329, 0.08, 0.1553], ["Bi", "8d", 0.25, 0.3292, 0], ["Mo", "8e", 0, 0.25, 0.3317], ["P", "8d", 0.25, 0.0724, 0], ["O", "16f", 0.0582, 0.1384, 0.7818], ["O", "16f", 0.0811, 0.15, 0.0114], ["O", "16f", 0.2032, 0.2188, 0.3825], ["O", "16f", 0.2227, 0.0005, 0.5619]], "relaxed_in": "r²SCAN", "starting_structure": "a calculated one from the Materials Project"}, "values": {"filled_shells": {"K 3p": {"electrons_per_atom": 6.0, "centre_eV": -11.42, "lower_mark_eV": -11.5, "upper_mark_eV": -11.3}, "Bi 6s": {"electrons_per_atom": 1.9, "centre_eV": -7.38, "lower_mark_eV": -9.8, "upper_mark_eV": -0.3}, "Bi 6p": {"electrons_per_atom": 1.2, "centre_eV": -4.13, "lower_mark_eV": -6.6, "upper_mark_eV": -1.9}, "Mo 4d": {"electrons_per_atom": 3.5, "centre_eV": -3.73, "lower_mark_eV": -4.3, "upper_mark_eV": -3.2}, "P 3p": {"electrons_per_atom": 1.0, "centre_eV": -4.78, "lower_mark_eV": -5.9, "upper_mark_eV": -2.9}, "O 2p": {"electrons_per_atom": 4.9, "centre_eV": -2.29, "lower_mark_eV": -5.2, "upper_mark_eV": -0.6}}, "shares_within_0.3_eV_of_the_valence_band_top_percent": {"O 2p": 79, "Bi 6s": 16, "Mo 4d": 1, "Bi 6p": 1, "P 3p": 1, "the rest": 3}, "shares_within_0.3_eV_of_the_conduction_band_bottom_percent": {"Mo 4d": 52, "O 2p": 29, "Bi 6p": 11, "the rest": 8}, "shares_of_the_highest_filled_state_percent": {"O 2p": 78, "Bi 6s": 17, "Mo 4d": 1, "P 3p": 1, "the rest": 3}, "shares_of_the_lowest_empty_state_percent": {"Mo 4d": 50, "O 2p": 24, "Bi 6p": 16, "P 3p": 1, "the rest": 9}}, "ground_state": {"method": "r²SCAN", "program": "our DFT code", "energy_above_hull_meV_per_atom": 0, "magnetic_order": "none"}, "notes_on_the_results": {"notes": ["The highest energy at which K 3p holds most of the states is −11.28 eV, and the next band begins 1.15 eV above that.", "The remaining notes are on the crystal's structure and ground state.", "The ground state's band edges weren't searched for again with spin–orbit coupling, so its gap with that may be too wide.", "Without spin–orbit coupling, a wide gap in r²SCAN of an oxide of Bi is typically within about 10% of the measured edge of absorption."]}, "run_times": {"this_property": ["Our DFT code, r²SCAN single point with density of states (52 atoms, 4×4×4 k-mesh, 9×9×9 k-mesh for the density of states): 6.2 min on 16 vCPUs (AMD EPYC)."]}}